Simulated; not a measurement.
{"material": "amorphous La₅₆Hf₄₄ oxide", "family": "amorphous high-κ oxides", "design": {"base": "Hf", "second": "La", "second_percent": 56, "third": null, "third_percent": 0, "fourth": null, "fourth_percent": 0, "nitrogen": 0}, "nominal_atomic_percent": {"Hf": 16.18, "La": 20.59, "O": 63.24}, "method": "One cell of this glass, which learned potentials quenched from the melt and DFT then relaxed. One cell's values scatter about the glass's. Springs kept the hot anions from pairing. So fast a quench leaves more disorder than a real glass has, and the composition may really crystallise or unmix. VASP then calculated the cells in r²SCAN+rVV10 at one k-point, without spin. A cell counts as relaxed if no force is over 0.15 eV/Å. A learned potential proposes how the ions follow a strain or a field, and directions in which it slides are pinned. That can leave one cell's modulus a fifth too high. The moduli are Voigt's averages, an upper bound. Neighbours are counted within 1.32 times the cation's usual distance to its three nearest anions, and their means are over the cations. The mean bond length averages each kind of bond's median. The formation energy is from the elements' crystals and molecules, whose runs had their own cutoff and k-meshes, with no correction. The electrons' responses are plain r²SCAN's. The spectrum is of independent electrons on a finer mesh, with the empty bands raised by HSE06's shift. Tauc's line is fitted where α is 30,000 to 200,000 per cm, and no gap is given where it ends well below the cells' lowest transitions. The index is at 633 nm, from ε∞ in a finite field, with that spectrum's dispersion.", "check_against_measurements": {"summary": "Against measurements on dense films and bulk glasses of oxides and oxynitrides, this method's mean error, and its root-mean-square error in a change, were: density 1% low and 5% (45 cases); Young's modulus 18% low and 21% (29 cases); index 1% high and 3% (34 cases); dielectric constant κ 3% low and 37% (76 cases); Tauc gap 13% low and 23% (31 cases, and 1 with no value). Over amorphous materials of all sorts, they were 1% high and 2% for 50 bond lengths, and 1% high and 13% for 53 coordination numbers. No formation energy or thermal conductivity was compared.", "properties": {"density": {"bar": "met", "least_change_taken_as_resolved": "12%"}, "Young's modulus": {"bar": "missed, with an error in a change of 21% (23% among films), against a bar of 11% and 64% for predicting no change", "least_change_taken_as_resolved": "26%"}, "refractive index": {"bar": "missed, with an error in a change of 4.1% among films, against a bar of 3.5% and 19% for predicting no change", "least_change_taken_as_resolved": "7%"}, "dielectric constant κ": {"bar": "missed, with an error in a change of 37% (45% among films), against a bar of 15% and 90% for predicting no change", "least_change_taken_as_resolved": "57%"}, "Tauc gap": {"bar": "missed, with an error in a change of 23%, against a bar of 9% and 39% for predicting no change", "least_change_taken_as_resolved": "26%"}, "mean bond length": {"bar": "missed, with an error in a change of 2.7% among films, against a bar of 2% and 22% for predicting no change", "least_change_taken_as_resolved": "4%"}, "mean coordination number": {"bar": "missed, with an error in a change of 13% (15% among films), against a bar of 10% and 69% for predicting no change", "least_change_taken_as_resolved": "17%"}}}, "known_limit": "In the comparison with measurements, five of nine films with much La or Zr had a calculated κ of 1.6 to 1.8 times the measured one, though two of LaLuO₃ had a third too little. So a rise in κ that comes from adding either may not be real.", "atoms_in_the_cell": {"Hf": 16, "La": 20, "O": 62}, "density_g_per_cm3": 7.667, "youngs_modulus_gpa": 103.525, "mean_coordination": 6.722, "mean_bond_length_angstrom": 2.346, "formation_energy_ev_per_atom": -3.766, "static_dielectric_constant": 24.305, "refractive_index": 2.084, "tauc_gap_ev": 5.39, "bulk_modulus_gpa": 90.588, "shear_modulus_gpa": 39.527, "electronic_dielectric_constant": 4.213, "hse06_gap_between_levels_at_gamma_ev": 4.857, "failures": [], "structure_from_the_learned_potential": {"cubic_cell_side_angstrom": 11.296, "positions_angstrom": {"Hf": [[5.148, 10.135, 5.62], [8.503, 0.173, 4.562], [7.483, 11.202, 8.562], [10.882, 9.671, 2.199], [9.783, 2.404, 9.749], [2.193, 0.513, 5.487], [2.615, 2.541, 2.568], [2.05, 6.105, 6.07], [5.509, 7.074, 5.101], [4.49, 0.801, 8.097], [1.361, 4.234, 11.285], [7.691, 5.755, 10.799], [8.253, 0.477, 0.82], [8.109, 5.494, 4.841], [10.602, 0.819, 7.037], [5.775, 9.157, 10.675]], "La": [[2.119, 3.079, 8.079], [1.815, 9.11, 7.809], [4.299, 5.881, 8.663], [7.534, 7.395, 7.71], [2.426, 8.02, 11.216], [9.954, 9.118, 10.027], [11.01, 6.001, 2.545], [5.189, 11.114, 2.274], [2.652, 8.575, 3.536], [4.955, 3.541, 5.522], [4.798, 2.618, 10.926], [10.852, 3.752, 5.503], [10.489, 8.13, 5.429], [1.69, 0.244, 11.198], [7.734, 7.892, 2.307], [4.433, 5.504, 2.158], [10.814, 5.8, 8.844], [7.537, 3.73, 7.733], [10.708, 2.279, 2.414], [7.542, 3.561, 2.138]], "O": [[4.388, 3.271, 3.307], [1.228, 2.209, 0.932], [5.242, 8.372, 6.627], [11.044, 4.294, 1.14], [5.259, 8.695, 3.875], [0.787, 4.796, 7.163], [9.111, 2.34, 0.408], [4.324, 9.565, 0.717], [3.493, 10.608, 6.962], [8.823, 11.02, 6.864], [7.886, 1.819, 9.009], [3.061, 4.024, 1.15], [4.38, 8.083, 9.731], [8.44, 5.687, 1.347], [6.497, 1.55, 0.994], [3.638, 1.207, 1.243], [7.083, 10.065, 1.112], [8.413, 1.195, 2.838], [8.716, 11.102, 10.28], [0.354, 8.326, 3.459], [6.052, 5.602, 6.432], [6.444, 5.854, 3.546], [0.314, 3.465, 9.731], [8.945, 7.008, 9.798], [0.386, 5.994, 4.91], [3.39, 4.678, 6.802], [8.915, 4.322, 9.691], [6.524, 11.087, 4.431], [9.982, 1.412, 5.056], [7.554, 7.549, 5.397], [10.976, 0.79, 9.035], [6.6, 7.455, 0.188], [1.157, 3.646, 3.465], [3.043, 1.159, 9.459], [3.105, 4.268, 9.874], [1.014, 9.477, 10.043], [0.957, 1.928, 6.375], [7.343, 9.226, 9.116], [6.105, 4.467, 0.464], [0.657, 10.662, 6.286], [10.657, 8.129, 7.859], [9.266, 6.878, 3.754], [2.271, 6.881, 7.976], [5.216, 2.684, 8.307], [9.919, 8.39, 1.115], [3.67, 6.29, 4.598], [1.814, 8.12, 5.695], [6.597, 5.651, 9.04], [5.634, 11.189, 9.637], [1.502, 9.749, 1.535], [9.861, 2.712, 7.562], [3.599, 1.757, 6.345], [2.685, 6.918, 1.906], [7.31, 3.575, 5.242], [6.092, 0.043, 7.024], [3.658, 10.729, 4.377], [9.381, 4.257, 3.639], [9.434, 9.915, 3.773], [0.96, 6.16, 10.77], [10.366, 0.072, 1.239], [9.051, 5.529, 6.644], [1.68, 1.023, 3.628]]}}, "structure_relaxed_by_dft": {"cubic_cell_side_angstrom": 11.28, "positions_angstrom": {"Hf": [[5.134, 10.128, 5.597], [8.492, 0.185, 4.58], [7.456, 11.2, 8.552], [10.868, 9.654, 2.223], [9.747, 2.364, 9.724], [2.172, 0.507, 5.446], [2.635, 2.521, 2.546], [2.047, 6.116, 6.061], [5.504, 7.077, 5.104], [4.474, 0.814, 8.052], [1.346, 4.206, 11.278], [7.679, 5.729, 10.807], [8.262, 0.481, 0.81], [8.091, 5.487, 4.86], [10.586, 0.826, 7.003], [5.773, 9.142, 10.677]], "La": [[2.089, 3.065, 8.08], [1.811, 9.119, 7.786], [4.3, 5.854, 8.647], [7.545, 7.403, 7.72], [2.425, 7.976, 11.163], [9.936, 9.118, 10.041], [10.93, 6.018, 2.488], [5.199, 11.096, 2.262], [2.661, 8.561, 3.495], [4.921, 3.558, 5.489], [4.823, 2.58, 10.883], [10.855, 3.766, 5.491], [10.461, 8.142, 5.431], [1.712, 0.218, 11.195], [7.707, 7.887, 2.321], [4.457, 5.483, 2.144], [10.774, 5.775, 8.841], [7.509, 3.741, 7.731], [10.72, 2.24, 2.435], [7.523, 3.522, 2.167]], "O": [[4.436, 3.216, 3.268], [1.244, 2.202, 0.921], [5.231, 8.375, 6.62], [11.031, 4.245, 1.183], [5.269, 8.684, 3.865], [0.78, 4.811, 7.162], [9.097, 2.343, 0.417], [4.308, 9.573, 0.705], [3.472, 10.615, 6.916], [8.791, 11.026, 6.83], [7.827, 1.836, 9.008], [3.06, 4.012, 1.156], [4.388, 8.052, 9.719], [8.447, 5.684, 1.369], [6.496, 1.531, 0.997], [3.639, 1.193, 1.228], [7.09, 10.042, 1.058], [8.41, 1.18, 2.827], [8.754, 11.167, 10.229], [0.365, 8.316, 3.47], [6.075, 5.602, 6.424], [6.44, 5.848, 3.561], [0.287, 3.462, 9.727], [8.927, 7.006, 9.826], [0.397, 6.002, 4.891], [3.372, 4.678, 6.797], [8.89, 4.309, 9.707], [6.516, 11.075, 4.422], [9.983, 1.432, 5.028], [7.544, 7.553, 5.405], [10.992, 0.798, 8.991], [6.555, 7.42, 0.234], [1.196, 3.605, 3.501], [3.031, 1.136, 9.426], [3.077, 4.271, 9.872], [1.019, 9.459, 10.014], [0.959, 1.92, 6.352], [7.362, 9.239, 9.155], [6.106, 4.445, 0.449], [0.629, 10.636, 6.23], [10.59, 8.135, 7.862], [9.231, 6.873, 3.78], [2.256, 6.888, 7.979], [5.181, 2.708, 8.291], [9.905, 8.364, 1.146], [3.683, 6.265, 4.601], [1.848, 8.123, 5.682], [6.599, 5.67, 9.033], [5.622, 11.194, 9.614], [1.495, 9.696, 1.522], [9.819, 2.701, 7.558], [3.584, 1.763, 6.305], [2.746, 6.917, 1.875], [7.286, 3.553, 5.247], [6.075, 0.039, 7.009], [3.66, 10.73, 4.326], [9.345, 4.254, 3.658], [9.427, 9.913, 3.782], [0.917, 6.142, 10.814], [10.357, 0.045, 1.214], [9.055, 5.531, 6.648], [1.641, 0.987, 3.579]]}}, "run_times": ["melt and quench on the learned potential PET-MAD-S 1.6 (with VASP's single points, to correct its pressure), 5 runs (98 to 103 atoms): 4,587 to 21,232 s each on 4 vCPUs (AMD EPYC, Intel Xeon).", "r²SCAN+rVV10 relaxation in VASP, 6 runs (98 to 103 atoms): 554 to 2,080 s each on 16 vCPUs (AMD EPYC, Intel Xeon).", "r²SCAN response to a field in VASP, 4 runs (98 to 103 atoms): 2,060 to 3,703 s each on 16 vCPUs (AMD EPYC, Intel Xeon).", "r²SCAN response to a field in VASP (again, by damped steps, as the Born charges had missed their sum rule), 2 runs (98 atoms): 1,827 to 5,040 s each on 16 vCPUs (AMD EPYC, Intel Xeon).", "r²SCAN+rVV10 force constants in VASP, 4 runs (98 to 103 atoms): 771 to 2,545 s each on 16 vCPUs (AMD EPYC, Intel Xeon).", "r²SCAN+rVV10 elastic constants in VASP, 6 runs (98 to 103 atoms): 1,272 to 6,856 s each on 16 vCPUs (AMD EPYC, Intel Xeon).", "HSE06 levels in VASP, 4 runs (98 to 103 atoms): 362 to 564 s each on 16 vCPUs (AMD EPYC, Intel Xeon).", "r²SCAN optical spectrum in VASP, 4 runs (98 to 103 atoms): 865 to 2,840 s each on 16 vCPUs (AMD EPYC, Intel Xeon).", "melt and quench on the learned potential PET-MAD-S 1.6 (98 atoms): 5,265 s on 4 vCPUs (AMD EPYC)."]}